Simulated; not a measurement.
{"formula": "C18H16N4O2S", "space_group": "P1", "property": "relaxed structure and formation energy", "method": {"name": "r²SCAN+rVV10", "program": "dft", "known_error": "On molecular and organic crystals with hydrogen in our tests, none with a Hubbard U, it put 14 formation energies 0.1 eV per atom below their measured enthalpies, and made volumes 5% too small, on average. Its competing phases and elements may have used any of our builds. Put on one zero, their energies agreed within 0.13 meV per atom in nine of ten, but about one magnetic run in fifty ended in another state."}, "notes": ["The hull is built from a list of measured and predicted phases of these elements, in the same method. Most of those were relaxed by a learned potential and then loosely by DFT, which in a few left the potential's cell as it was.", "The formation energy leaves out zero-point energy, which matters with so much hydrogen, and in our tests those of compounds rich in N–H bonds lay 0.06 to 0.19 eV per atom below their measured enthalpies.", "The cohesive energy is relative to free atoms, and not to free molecules.", "An organic compound can lie far above the hull and still keep, since its bonds change only over high barriers.", "The groups are judged by their atoms' distances, and leave out bonds to metals.", "A label such as C1 counts that element's sites, in the structure's order.", "The formation energy is relative to graphite, H₂ molecules, O₂ molecules, N₂ molecules and orthorhombic S₈.", "Our list of phases has no other structure of this formula, so none was compared.", "In a crystal of molecules, the gap in r²SCAN+rVV10 was typically 35 to 45% narrower than by G₀W₀ in our tests."], "values": {"formation_energy_eV_per_atom": -0.106, "energy_above_hull_meV_per_atom": 208, "cohesive_energy_eV_per_atom": 5.08, "band_gap_eV": 3.03, "gap_is_direct": false, "least_direct_gap_eV": 3.08, "density_g_per_cm3": 1.53, "volume_Å3_per_atom": 9.3, "magnetic_order": "none", "covalent_groups_of_non_metals_per_formula_unit": {"C18H16N4O2S": 1}, "dimensions_of_bonding": 0, "is_polar": true, "nearest_neighbours_Å": {"H–N": 1.02, "C–H": 1.08, "C–O": 1.24, "C–N": 1.33, "C–C": 1.38, "C–S": 1.72}, "neighbours": {"C1, C4, C7 and C8": "1 H at 1.08 to 1.09 Å, 1 N at 1.33 to 1.34 Å and 1 C at 1.39 Å (N–C–C 123 to 124°)", "C2, C6, C9, C15, C16 and C17": "1 H at 1.08 to 1.09 Å and 2 C at 1.38 to 1.41 Å (C–C–C 112 to 119°)", "C3 and C18": "3 C at 1.39 to 1.51 Å", "C5 and C14": "2 H at 1.09 Å (108 to 109° apart), 1 N at 1.46 Å and 1 C at 1.51 Å (N–C–C 111 to 112°)", "C10 and C12": "2 C at 1.38 to 1.48 Å (130 to 131° apart) and 1 S at 1.72 Å", "C11 and C13": "1 O at 1.24 Å, 1 N at 1.34 to 1.35 Å and 1 C at 1.47 to 1.48 Å", "H1, H2, H4, H5, H6, H7, H8, H10, H11, H12, H13, H14, H15 and H16": "1 C at 1.08 to 1.09 Å", "H3": "1 N at 1.02 Å, facing 1 O at 1.92 Å (N–H···O 168°)", "H9": "1 N at 1.03 Å, facing 1 N at 1.96 Å (N–H···N 171°)", "O1 and O2": "1 C at 1.24 Å", "N1 and N4": "1 H at 1.02 to 1.03 Å and 2 C at 1.34 to 1.46 Å (C–N–C 120 to 121°)", "N2 and N3": "2 C at 1.33 to 1.34 Å (117 to 118° apart)", "S": "2 C at 1.72 Å (92° apart)"}, "lowest_mixture_of_other_formulas": [{"formula": "C", "share_of_atoms": 0.427}, {"formula": "(NH4)2S", "space_group": "Fm-3m", "share_of_atoms": 0.268, "formation_energy_eV_per_atom": -0.377, "structure_is_from": "OQMD"}, {"formula": "NH3·H2O", "space_group": "Pbca", "share_of_atoms": 0.171, "formation_energy_eV_per_atom": -0.675}, {"formula": "NH4CH2O2N", "space_group": "Ibam", "share_of_atoms": 0.134, "formation_energy_eV_per_atom": -0.731, "structure_is_from": "the Materials Project"}], "energy_above_that_mixture_meV_per_atom": 208}, "structure": {"cell": {"a": 5.96, "b": 7.157, "c": 9.693, "alpha": 101.92, "beta": 92.56, "gamma": 108.37}, "sites": [["C", "1a", 0, 0, 0], ["C", "1a", 0.0085, 0.4557, 0.2708], ["C", "1a", 0.1111, 0.97, 0.2686], ["C", "1a", 0.1319, 0.5272, 0.0157], ["C", "1a", 0.1863, 0.9711, 0.4194], ["C", "1a", 0.2111, 0.5809, 0.6529], ["C", "1a", 0.2435, 0.5195, 0.242], ["C", "1a", 0.2816, 0.0293, 0.1783], ["C", "1a", 0.281, 0.7898, 0.7149], ["C", "1a", 0.3963, 0.524, 0.5995], ["C", "1a", 0.4039, 0.3268, 0.5205], ["C", "1a", 0.5169, 0.8899, 0.7066], ["C", "1a", 0.6592, 0.1058, 0.7558], ["C", "1a", 0.7027, 0.4309, 0.9132], ["C", "1a", 0.816, 0.9326, 0.0793], ["C", "1a", 0.8301, 0.4291, 0.1645], ["C", "1a", 0.873, 0.9181, 0.2162], ["C", "1a", 0.8912, 0.4635, 0.0327], ["H", "1a", 0.0325, 0.4757, 0.6466], ["H", "1a", 0.0546, 0.8524, 0.4555], ["H", "1a", 0.0733, 0.1746, 0.5721], ["H", "1a", 0.1865, 0.5561, 0.9144], ["H", "1a", 0.162, 0.8655, 0.761], ["H", "1a", 0.3568, 0.9448, 0.4268], ["H", "1a", 0.3887, 0.5421, 0.3224], ["H", "1a", 0.4684, 0.0671, 0.2155], ["H", "1a", 0.4424, 0.1466, 0.9112], ["H", "1a", 0.574, 0.5021, 0.9533], ["H", "1a", 0.6323, 0.892, 0.0349], ["H", "1a", 0.6449, 0.3828, 0.1836], ["H", "1a", 0.7332, 0.8658, 0.2813], ["H", "1a", 0.7826, 0.4972, 0.828], ["H", "1a", 0.9637, 0.0201, 0.8943], ["H", "1a", 0.964, 0.4278, 0.3734], ["O", "1a", 0.5796, 0.3175, 0.4599], ["O", "1a", 0.8498, 0.1765, 0.7079], ["N", "1a", 0.2103, 0.164, 0.5153], ["N", "1a", 0.2295, 0.0455, 0.0468], ["N", "1a", 0.3063, 0.5567, 0.1174], ["N", "1a", 0.5718, 0.2168, 0.8541], ["S", "1a", 0.6531, 0.7279, 0.6205]], "relaxed_in": "r²SCAN+rVV10", "before_relaxation": {"source": "a measured one from the Crystallography Open Database", "space_group": "P1", "cell": {"a": 6.077, "b": 7.347, "c": 9.783, "alpha": 102.25, "beta": 91.96, "gamma": 109.73}, "sites": [["C", "1a", 0, 0, 0], ["C", "1a", 0.0061, 0.4706, 0.2662], ["C", "1a", 0.1113, 0.983, 0.2672], ["C", "1a", 0.126, 0.5239, 0.0103], ["C", "1a", 0.188, 0.9889, 0.4167], ["C", "1a", 0.2175, 0.5882, 0.6496], ["C", "1a", 0.2388, 0.5294, 0.2361], ["C", "1a", 0.2767, 0.038, 0.1742], ["C", "1a", 0.2893, 0.794, 0.7116], ["C", "1a", 0.3985, 0.5352, 0.5977], ["C", "1a", 0.4043, 0.3425, 0.5173], ["C", "1a", 0.5199, 0.8944, 0.7033], ["C", "1a", 0.6629, 0.1112, 0.7534], ["C", "1a", 0.7083, 0.429, 0.9106], ["C", "1a", 0.8219, 0.9397, 0.0805], ["C", "1a", 0.8335, 0.4415, 0.1625], ["C", "1a", 0.8787, 0.93, 0.2171], ["C", "1a", 0.8916, 0.4658, 0.0287], ["H", "1a", 0.0615, 0.4973, 0.6445], ["H", "1a", 0.0704, 0.88, 0.4482], ["H", "1a", 0.103, 0.1899, 0.5659], ["H", "1a", 0.1674, 0.5406, 0.9198], ["H", "1a", 0.187, 0.8562, 0.7549], ["H", "1a", 0.3402, 0.9674, 0.4207], ["H", "1a", 0.3588, 0.5492, 0.3084], ["H", "1a", 0.4377, 0.0718, 0.207], ["H", "1a", 0.4441, 0.1567, 0.8815], ["H", "1a", 0.5959, 0.4943, 0.9451], ["H", "1a", 0.6626, 0.905, 0.0438], ["H", "1a", 0.6739, 0.4049, 0.181], ["H", "1a", 0.7583, 0.8873, 0.275], ["H", "1a", 0.7843, 0.4899, 0.8353], ["H", "1a", 0.9597, 0.0093, 0.9077], ["H", "1a", 0.9686, 0.4512, 0.3568], ["O", "1a", 0.5784, 0.3356, 0.4572], ["O", "1a", 0.8489, 0.181, 0.7038], ["N", "1a", 0.2138, 0.1811, 0.512], ["N", "1a", 0.2257, 0.0464, 0.0433], ["N", "1a", 0.3016, 0.5591, 0.1112], ["N", "1a", 0.5787, 0.2156, 0.8515], ["S", "1a", 0.6544, 0.7386, 0.6179]]}}, "measured": ["Measured at 150 K: a = 6.077 Å, b = 7.347 Å, c = 9.783 Å, α = 102.25°, β = 91.96° and γ = 109.73° (Yue et al., Dalton transactions, 2006; COD 7007447). The relaxed volume is 4.5% smaller. In the measured cell, the relaxed fractional coordinates put every atom but H within 0.09 Å of its measured place, and every H within 0.27 Å. A measured place of H is often rough, above all where it was found with X-rays, which hardly see H and put it too near the atom that it is bonded to."], "notes_on_the_results": {"notes": ["DFT reaches this structure both by itself and after a learned potential has taken the relaxation's first steps. No distortion of lower symmetry was looked for, except any that an order of spins or orbitals brings, so the crystal may be unstable against one.", "The strongest bonds, judged by their lengths, form separate C₁₈H₁₆O₂N₄S groups, and the shortest contact between those is H–O at 1.92 Å. Between atoms other than H it is O–N at 2.92 Å.", "No moments survive from a start with parallel spins.", "The band gap is indirect, from the zone-boundary point k = (0.5, −0.5, 0.5) to a point near k = (−0.32, 0.19, 0.13). The least direct gap lies at the zone-boundary point k = (0.5, −0.5, 0.5). Here k is in the reciprocal axes of the conventional cell."]}, "run_times": {"relaxation_and_ground_state": ["The learned potential PET-MAD, first guess at the structure, which DFT may not use (41 atoms): 52 s on 4 vCPUs (AMD EPYC).", "r²SCAN+rVV10 single point, 2 runs (41 atoms, 24 k-points, spin-polarised): 14 to 16 s each on 16 vCPUs (AMD EPYC).", "r²SCAN+rVV10 relaxation, 5 runs (41 atoms): from 11 s (24 k-points, 2 steps) to 36 s (24 k-points, 13 steps) on 16 vCPUs (AMD EPYC), summing to 1.9 min.", "r²SCAN+rVV10 single point with band energies, 2 runs (41 atoms, 24 k-points): 14 s (bands at 47 k-points) and 27 s (bands at 104 k-points) on 16 vCPUs (AMD EPYC).", "Together these used 53 vCPU-minutes."]}}